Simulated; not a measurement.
{"formula": "Eu2SeBr2", "space_group": "P-3m1", "property": "refractive index and optical absorption", "method": {"name": "r²SCAN+rVV10 by independent particles, moved to HSE06's gap, without excitons, local fields, phonons or spin–orbit coupling", "program": "dft", "known_error": "We have no test on magnets, and in our tests on 54 other crystals with direct gaps over 1.2 eV, it missed the refractive index measured below the gap by 3% on average."}, "notes": ["The onsets share the error of HSE06's gap. In our tests on three rock-salt chalcogenides of divalent europium, HSE06's gap was 1 to 1.5 eV narrower than the measured one, and we have no test on its other compounds.", "The remaining notes are on the crystal's structure and ground state.", "r²SCAN can make the volume of a compound of divalent Eu 5% too small.", "r²SCAN puts europium's filled 4f states too high, so the real gap may be much wider than r²SCAN's.", "r²SCAN+rVV10 can choose the wrong magnetic order, or give one to a crystal that really has none."], "caution": "Some of these results are doubtful; see the notes after them.", "values": {"refractive_index_at_long_wavelengths": 2.19, "electronic_permittivity": 4.8, "refractive_index_at_589_nm": 3.12, "refractive_index_at_589_nm_by_polarisation": {"across c": 3.33, "along c": 2.66}, "birefringence_at_long_wavelengths": 0.156, "birefringence_at_589_nm": 0.674, "abbe_number": null, "onset_of_direct_absorption_at_1_per_μm_eV": 2.07, "onset_above_band_gap_eV": 0.18, "onset_of_direct_absorption_at_10_per_μm_eV": 2.11, "direct_absorption_at_589_nm_per_μm": 9.5, "efficiency_of_an_ideal_solar_cell_0.5_μm_thick_by_direct_absorption_percent": 18.9}, "structure": {"cell": {"a": 4.375, "c": 9.696}, "sites": [["Eu", "2d", "1/3", "2/3", 0.1802], ["Se", "1a", 0, 0, 0], ["Br", "2d", "1/3", "2/3", 0.6536]], "relaxed_in": "r²SCAN+rVV10", "starting_structure": "a calculated one, made by putting other elements into a structure from the Materials Project or the Crystallography Open Database and relaxing it with the learned potential PET-OMat"}, "ground_state": {"method": "r²SCAN+rVV10", "program": "dft", "energy_above_hull_meV_per_atom": 44, "magnetic_order": "ferromagnetic", "kind_of_order_is_decided_in_this_method": false}, "notes_on_the_results": {"notes": ["Every transition is moved up by 1.75 eV, which makes the least direct gap 2.07 eV, as in HSE06. The band gap in HSE06 is 1.89 eV, and without phonons nothing is absorbed between the two.", "The transition across r²SCAN+rVV10's least direct gap, at M, is weak: its Kane energy 2|p|²/m is 0.30 eV, as a mean over polarisations (0.37 across c and 0.16 along c). That is summed over the 2 transitions within about 0.03 eV of the lowest. No transition at that point up to 3.0 eV higher has a mean Kane energy of 1 eV. But absorption is strong just above that gap, so the transition across the least direct gap doesn't describe the edge.", "Up to 9 eV, the mean ε₂, smoothed by 0.1 eV, has peaks of 4.5 at 2.3 eV and 1.2 at 4.8 eV.", "Light of 589 nm lies above the direct gap, so the index there is the real part of a complex one, which we haven't tested and which can change fast with the wavelength. The mean index doesn't rise from 656 nm to 486, where it is 2.57 and 2.05, so it has no Abbe number.", "Sunlight (AM1.5G) offers 17.2 mA/cm² above the band gap of 1.89 eV, of which a film 500 nm thick on a mirror, with no reflection at its front, absorbs 13.0 by direct transitions. With only the radiative loss of a perfect absorber with that gap, a film's efficiency would be 18.9%. That is as uncertain as the absorption near the edge.", "The shift exceeds the gap that it corrects, so the strength of the absorption near the edge is uncertain. Where that absorption is strong, the index is uncertain too, even at long wavelengths. In a magnet one shift for all transitions is crude, and those within an ion's own shell, which colour many such crystals, are missing. Local fields would lower the index and the absorption most for light polarised perpendicular to its layers. In our tests on four layered semiconductors, that index less the one within the layers was 0.2 to 0.6 too high, so a large birefringence may be half the real one, and a small one many times too small or of the wrong sign. r²SCAN+rVV10 misplaces the f levels of Eu, so the transitions from or to them are unreliable.", "The remaining notes are on the crystal's structure and ground state.", "The crystal's relaxation moved far from the starting structure.", "The magnetic order is undecided, since the lowest states are too close to rank with confidence.", "The gap depends on the order: in r²SCAN+rVV10 and on the same k-points, another state, with opposed spins and no net moment, has a gap that is 0.07 eV wider."]}, "run_times": {"this_property": ["HSE06 single point with band energies (5 atoms, 75 k-points, bands at 6 k-points, spin-polarised): 44 s on 16 vCPUs (Intel Xeon).", "r²SCAN+rVV10 single point with independent-particle optics (5 atoms, 300 k-points, 92 bands, k·p interpolation between the k-points, spin-polarised): 2.1 min on 4 vCPUs (Intel Xeon).", "r²SCAN+rVV10 single point with independent-particle optics (5 atoms, 300 k-points, 1 k-point for the optics, 32 empty bands, spin-polarised): 4.1 min on 4 vCPUs (Intel Xeon).", "Together these used 36 vCPU-minutes."]}}